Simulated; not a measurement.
{"material": "amorphous SiO₂/largely crystalline HfO₂ with an oxide layer of 75% Li and 25% Sc", "family": "dipole layers between amorphous silica and largely crystalline hafnia", "design": {"dopant": "Li", "codopant": "Sc", "share": 25}, "added_cations_1e14_per_cm2": {"Li": 5.44, "Sc": 1.81}, "method": "Learned potentials made this structure. NEP89 quenched the two films, and PET-MAD relaxed them, and then, with every mass set to 25 u, melted the middle of the stack at 5000 K, held it at 3200 K for 4.5 ps, cooled it to 1400 K in 9 ps and then to 100 K, and relaxed it. r²SCAN at 500 eV (PAW, Γ point, dipole correction) then relaxed it for up to 12 steps, towards 0.12 eV/Å. Atoms tagged 0 stayed where the potentials put them, and those tagged 2 moved as one body. The undoped stacks' and crystalline oxides' values were calculated beforehand in the DFT code, with the same PAW files. A threshold shift is the vacuum step of a blank, which is the same stack with a layer of HfO₂, less this stack's.", "check_against_measurements": "This method missed its check: for six elements, differences between mean shifts were 0.32 V off, where 0.25 was allowed and predicting no change gives 0.44. That supports a large change's direction, and not its size. The other quantities are unchecked. No measured shift was compared for Li. Measured with Sc alone, in other stacks: −0.05 V for a whole film of its oxide, with fixed charge taken out (Adachi et al., ECS Transactions 11(4), 157, 2007).", "limits": "There is no silicon channel, gate metal or fixed charge, and the layer was put at the interface by hand. The potentials have no explicit long-range electrostatics. PET-MAD's energies favour large dipoles more than r²SCAN's do, so it probably exaggerates differences between layers. The slab's free faces can set its gap. The melt's height is fixed by an assumed volume for each oxide, which the added thickness mostly repeats.", "note": "This is one small glass. Its step scatters from glass to glass by 0.6 to 1.2 V, depending on the layer, so only the mean of many is a prediction. A state's shares are as the DFT code divides it among the atoms, and another division would give other shares.", "zero_of_the_shifts": "The blank only adds HfO₂ to HfO₂, which should shift nothing, yet its vacuum step lies 0.26 ± 0.05 V from that of the stack with no layer, for an unknown cause. So the zero of these shifts is unsure by about that much, and those from the blank were mostly more negative than the measured ones.", "threshold_shift_of_all_cells_V": {"mean": -0.676, "standard_error": 0.066, "cells": 127, "mean_from_the_stack_with_no_layer": -0.414}, "r2SCAN": {"vacuum_step_hafnia_less_silica_eV": -0.567, "slab_gap_eV": 4.05, "highest_filled_state_shares": {"Si": 0.0, "O": 0.95, "Hf": 0.05, "Li": 0.0, "Sc": 0.0}, "lowest_empty_state_shares": {"Si": 0.01, "O": 0.44, "Hf": 0.47, "Li": 0.01, "Sc": 0.06}, "threshold_shift_V": -0.961, "largest_force_left_eV_per_angstrom": 0.085, "dopants": {"Li": {"effective_coordination_number": 3.24, "oxygen_bond_angstrom": 1.952, "share_of_its_oxygens_on_Si": 0.5, "share_of_its_oxygens_on_Hf": 0.85}, "Sc": {"effective_coordination_number": 4.48, "oxygen_bond_angstrom": 2.056, "share_of_its_oxygens_on_Si": 0.5, "share_of_its_oxygens_on_Hf": 0.5}}, "Si_O_Si_bridges": 40, "oxygens_on_one_Si": 16, "O_O_bonds": 0}, "structure_from_the_learned_potentials": {"cell_angstrom": [10.5, 10.5, 28.0], "elements": "Si O O O O O O O O O Si O Si O O Si Si Si O O O O Si O O O O O Si O O Si O O O Si Si O O O O O O O O Si O Si O O Si Si Si O Si Si Si Si O O Si O O Si O O O Si O O Si O O O Hf Hf Hf O O Hf Hf O O O O Hf O O O Hf O O Hf O O O Hf O O Hf Hf Hf O Hf O O O O Hf O Hf O O O Hf Hf O O O O Hf O Hf O Hf O O O O Hf O O O O O O O Hf O O O O Hf Hf O O O Li Li O O Li Sc Li Li Li O Sc", "tags": "10111111100010110000100100100100111111000100100010111111100011001100011121121111111122221112121212122121122122222111212221212212122211211121122211111111111111", "positions_angstrom": [[8.087, 4.287, 13.257], [1.604, 3.578, 8.714], [8.804, 1.687, 9.81], [2.6, 2.635, 11.15], [8.815, 5.074, 17.792], [8.178, 9.636, 9.795], [9.617, 1.134, 12.261], [5.15, 9.213, 10.754], [3.759, 6.899, 10.456], [5.848, 6.997, 9.077], [1.526, 3.075, 7.181], [8.261, 9.441, 5.45], [9.326, 2.296, 11.222], [1.726, 1.472, 7.115], [8.952, 5.7, 13.49], [10.487, 6.052, 14.167], [8.939, 3.014, 6.096], [4.393, 4.19, 7.123], [9.164, 0.213, 7.573], [5.529, 4.785, 6.064], [4.521, 1.21, 10.354], [5.599, 0.946, 6.278], [9.341, 0.075, 5.955], [5.465, 1.551, 15.692], [7.541, 5.536, 7.634], [2.897, 3.779, 6.517], [4.878, 3.075, 12.378], [0.413, 10.182, 5.693], [8.28, 0.438, 8.893], [0.457, 3.576, 16.565], [4.138, 5.215, 8.356], [7.196, 8.347, 6.082], [5.678, 3.85, 16.928], [8.827, 8.544, 12.049], [1.049, 1.018, 9.653], [1.396, 2.586, 10.05], [1.288, 9.903, 9.494], [4.051, 5.494, 13.172], [1.435, 9.415, 7.933], [3.192, 10.084, 6.045], [8.231, 4.339, 5.392], [0.128, 3.191, 10.828], [5.116, 2.912, 7.818], [6.744, 0.899, 8.608], [8.506, 7.075, 9.786], [7.1, 5.345, 6.074], [7.702, 2.66, 7.119], [7.386, 6.855, 8.578], [2.722, 9.692, 10.213], [7.171, 6.848, 5.394], [4.758, 5.935, 9.632], [4.602, 7.878, 11.496], [3.968, 1.92, 11.711], [8.372, 3.433, 11.942], [4.251, 10.199, 9.859], [9.732, 6.371, 17.432], [9.077, 8.486, 10.448], [1.708, 10.411, 6.677], [7.702, 8.119, 7.611], [9.097, 1.572, 5.304], [5.157, 4.673, 12.319], [3.486, 3.182, 15.48], [4.488, 10.1, 8.274], [6.295, 1.896, 7.416], [0.159, 8.94, 10.194], [3.964, 0.78, 12.869], [5.653, 8.899, 6.1], [4.717, 10.113, 6.665], [10.487, 3.394, 6.607], [5.351, 4.885, 10.712], [4.56, 2.635, 16.575], [5.919, 7.172, 12.127], [4.661, 5.922, 22.696], [3.797, 7.29, 18.412], [2.083, 4.518, 15.862], [6.1, 9.426, 21.169], [7.665, 1.562, 15.408], [9.538, 0.751, 15.485], [0.999, 4.773, 14.112], [10.335, 1.879, 17.374], [4.605, 5.914, 17.378], [6.56, 4.857, 13.189], [6.405, 2.324, 19.09], [3.085, 4.676, 17.628], [2.22, 5.924, 22.645], [0.85, 2.425, 21.164], [9.912, 9.424, 22.696], [4.985, 0.675, 20.878], [3.897, 1.965, 17.895], [2.495, 0.652, 18.563], [5.972, 8.671, 14.14], [10.234, 7.675, 20.881], [4.34, 7.298, 14.403], [4.986, 7.673, 20.882], [0.584, 6.439, 18.34], [10.236, 4.175, 20.88], [9.109, 9.314, 16.532], [2.22, 2.425, 22.637], [7.295, 10.389, 16.61], [8.766, 4.173, 22.273], [6.103, 2.424, 21.174], [7.354, 0.561, 18.583], [9.912, 5.924, 22.696], [5.2, 0.018, 14.214], [1.023, 9.938, 13.859], [4.986, 4.173, 20.882], [2.261, 0.672, 20.682], [8.101, 3.5, 14.683], [0.851, 5.925, 21.17], [2.22, 9.428, 22.642], [3.513, 4.172, 22.27], [7.471, 2.427, 22.652], [7.514, 4.17, 20.689], [1.158, 9.579, 19.153], [7.212, 4.066, 18.487], [1.983, 7.986, 18.326], [7.513, 0.68, 20.689], [1.51, 0.974, 16.714], [7.512, 7.674, 20.688], [4.661, 9.423, 22.693], [3.514, 0.672, 22.267], [1.043, 2.196, 18.979], [6.1, 5.923, 21.172], [7.093, 0.638, 13.792], [3.515, 7.673, 22.271], [7.47, 9.428, 22.642], [3.016, 6.43, 15.72], [2.263, 4.176, 20.683], [0.654, 8.667, 16.596], [8.765, 7.674, 22.272], [9.914, 2.423, 22.693], [10.234, 0.674, 20.878], [8.287, 2.517, 17.294], [6.148, 5.745, 18.841], [4.661, 2.422, 22.696], [3.025, 9.582, 17.49], [8.729, 8.665, 14.688], [1.906, 9.841, 15.611], [7.471, 5.925, 22.644], [6.375, 9.483, 19.078], [10.118, 6.134, 15.81], [2.263, 7.674, 20.687], [0.85, 9.424, 21.168], [8.766, 0.674, 22.272], [5.656, 6.386, 15.67], [0.733, 7.165, 13.352], [8.745, 7.654, 17.605], [2.529, 3.638, 18.94], [9.271, 4.221, 16.081], [3.733, 9.275, 15.027], [9.311, 0.187, 18.184], [2.127, 5.74, 12.773], [9.622, 10.122, 13.452], [6.171, 4.682, 15.145], [1.698, 8.592, 12.684], [7.186, 7.744, 18.838], [3.532, 8.142, 12.667], [7.515, 7.664, 13.331]]}, "structure_after_r2SCAN": {"cell_angstrom": [10.5, 10.5, 28.0], "elements": "Si O O O O O O O O O Si O Si O O Si Si Si O O O O Si O O O O O Si O O Si O O O Si Si O O O O O O O O Si O Si O O Si Si Si O Si Si Si Si O O Si O O Si O O O Si O O Si O O O Hf Hf Hf O O Hf Hf O O O O Hf O O O Hf O O Hf O O O Hf O O Hf Hf Hf O Hf O O O O Hf O Hf O O O Hf Hf O O O O Hf O Hf O Hf O O O O Hf O O O O O O O Hf O O O O Hf Hf O O O Li Li O O Li Sc Li Li Li O Sc", "tags": "10111111100010110000100100100100111111000100100010111111100011001100011121121111111122221112121212122121122122222111212221212212122211211121122211111111111111", "positions_angstrom": [[7.902, 4.042, 13.252], [1.604, 3.578, 8.714], [8.826, 1.666, 9.79], [2.557, 2.641, 11.164], [8.458, 4.58, 17.676], [8.194, 9.627, 9.792], [9.553, 0.997, 12.266], [5.184, 9.246, 10.725], [3.768, 6.923, 10.456], [5.848, 6.997, 9.077], [1.526, 3.075, 7.181], [8.261, 9.441, 5.45], [9.299, 2.186, 11.247], [1.726, 1.472, 7.115], [8.828, 5.41, 13.493], [10.365, 5.691, 14.169], [8.939, 3.014, 6.096], [4.393, 4.19, 7.123], [9.164, 0.213, 7.573], [5.529, 4.785, 6.064], [4.46, 1.217, 10.327], [5.599, 0.946, 6.278], [9.341, 0.075, 5.955], [5.134, 1.008, 15.524], [7.541, 5.536, 7.634], [2.897, 3.779, 6.517], [4.825, 2.962, 12.395], [0.413, 10.182, 5.693], [8.28, 0.438, 8.893], [0.144, 3.049, 16.465], [4.138, 5.215, 8.356], [7.196, 8.347, 6.082], [5.344, 3.292, 16.829], [8.828, 8.406, 12.017], [1.053, 0.998, 9.651], [1.362, 2.57, 10.054], [1.29, 9.88, 9.498], [3.934, 5.411, 13.014], [1.435, 9.415, 7.933], [3.192, 10.084, 6.045], [8.231, 4.339, 5.392], [0.089, 3.124, 10.874], [5.116, 2.912, 7.818], [6.744, 0.899, 8.608], [8.538, 7.046, 9.74], [7.1, 5.345, 6.074], [7.702, 2.66, 7.119], [7.386, 6.855, 8.578], [2.724, 9.654, 10.205], [7.171, 6.848, 5.394], [4.75, 5.936, 9.63], [4.701, 7.871, 11.443], [3.881, 1.831, 11.718], [8.241, 3.259, 11.911], [4.237, 10.197, 9.851], [9.412, 5.864, 17.382], [9.078, 8.453, 10.427], [1.708, 10.411, 6.677], [7.702, 8.119, 7.611], [9.097, 1.572, 5.304], [5.073, 4.551, 12.247], [3.17, 2.682, 15.362], [4.488, 10.1, 8.274], [6.295, 1.896, 7.416], [0.165, 8.906, 10.182], [3.802, 0.636, 12.795], [5.653, 8.899, 6.1], [4.717, 10.113, 6.665], [10.487, 3.394, 6.607], [5.267, 4.793, 10.657], [4.242, 2.075, 16.43], [6.06, 7.118, 11.837], [4.277, 5.379, 22.621], [3.439, 6.731, 18.383], [1.773, 3.994, 15.801], [5.716, 8.882, 21.095], [7.29, 1.088, 15.309], [9.216, 0.364, 15.412], [0.776, 4.346, 14.019], [9.979, 1.374, 17.277], [4.238, 5.353, 17.374], [6.449, 4.799, 13.138], [6.052, 1.786, 19.006], [2.704, 4.12, 17.578], [1.836, 5.381, 22.57], [0.466, 1.881, 21.09], [9.528, 8.88, 22.621], [4.601, 0.132, 20.804], [3.563, 1.374, 17.723], [2.149, 0.135, 18.513], [5.866, 8.101, 14.241], [9.85, 7.131, 20.807], [4.169, 6.893, 14.507], [4.602, 7.13, 20.808], [0.211, 5.9, 18.366], [9.852, 3.632, 20.805], [8.827, 8.842, 16.478], [1.836, 1.881, 22.563], [7.005, 9.916, 16.506], [8.382, 3.629, 22.198], [5.719, 1.88, 21.1], [6.994, 0.023, 18.502], [9.528, 5.38, 22.621], [4.91, -0.57, 13.973], [0.875, 9.594, 13.854], [4.602, 3.629, 20.807], [1.877, 0.128, 20.608], [7.747, 3.141, 14.602], [0.467, 5.382, 21.095], [1.836, 8.884, 22.568], [3.13, 3.628, 22.196], [7.087, 1.883, 22.577], [7.13, 3.626, 20.614], [0.786, 9.058, 19.087], [6.866, 3.521, 18.405], [1.629, 7.446, 18.334], [7.129, 0.136, 20.614], [1.147, 0.397, 16.683], [7.128, 7.13, 20.613], [4.277, 8.88, 22.619], [3.13, 0.129, 22.193], [0.667, 1.681, 18.909], [5.716, 5.379, 21.097], [6.822, 0.119, 13.685], [3.131, 7.129, 22.197], [7.086, 8.884, 22.568], [2.753, 5.898, 15.663], [1.88, 3.632, 20.609], [0.358, 8.129, 16.558], [8.381, 7.13, 22.197], [9.53, 1.879, 22.618], [9.85, 0.13, 20.803], [7.945, 2.034, 17.201], [5.79, 5.182, 18.79], [4.277, 1.878, 22.622], [2.71, 9.035, 17.51], [8.646, 8.318, 14.591], [1.656, 9.29, 15.631], [7.087, 5.382, 22.57], [6.029, 8.945, 18.985], [9.948, 5.651, 15.801], [1.879, 7.13, 20.613], [0.466, 8.881, 21.093], [8.382, 0.13, 22.198], [5.37, 5.9, 15.757], [0.718, 6.794, 13.423], [8.42, 7.155, 17.482], [1.914, 3.186, 18.842], [8.969, 3.72, 16.011], [3.537, 8.826, 15.085], [8.976, -0.309, 18.115], [1.954, 5.252, 12.759], [9.491, 9.912, 13.438], [6.011, 4.253, 15.183], [1.653, 8.304, 12.672], [6.818, 7.201, 18.738], [3.769, 8.233, 12.715], [7.458, 7.364, 13.238]]}, "run_times": ["melt and quench of 2 cells with the learned potential PET-MAD, 64 runs (158 atoms): 2,094 to 6,253 s each on 4 vCPUs (AMD EPYC, Intel Xeon).", "r²SCAN relaxation, 127 runs (158 atoms): 86 to 1,004 s each on 16 vCPUs (AMD EPYC, Intel Xeon).", "HSE06 single point, 4 runs (158 atoms): 359 to 595 s each on 16 vCPUs (AMD EPYC, Intel Xeon)."]}